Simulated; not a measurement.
{"formula": "CaPd4Zn2In", "space_group": "R-3m", "property": "electric field gradients and quadrupole couplings", "method": {"name": "r²SCAN", "program": "our DFT code", "known_error": "In our tests on 74 crystals, 83 quadrupole couplings of various elements lay typically 10% from the measured ones, and within 25% four times in five, though small ones can be far off."}, "notes": ["The gradients are for atoms at rest. Vzz is the tensor's principal value of largest size. A coupling is the size of eQVzz/h, for the isotope's tabulated quadrupole moment Q (Stone, IAEA, INDC(NDS)-0833, 2021). A site's number counts its element's sites in the structure's order.", "Spin–orbit coupling is left out, which can move the gradients at and beside In. In our tests it moved some heavy elements' by next to nothing, and Bi's in Bi₂Se₃ by over half."], "caution": "Some of these results are doubtful; see the notes after them.", "structure": {"cell": {"a": 4.527, "c": 22.292}, "sites": [["Ca", "3a", 0, 0, 0], ["Pd", "6c", 0, 0, 0.1289], ["Pd", "6c", 0, 0, 0.3813], ["Zn", "6c", 0, 0, 0.2519], ["In", "3b", 0, 0, 0.5]], "relaxed_in": "r²SCAN", "starting_structure": "a calculated one from the Alexandria database"}, "values": {"sites": {"Ca": {"Vzz_1e21_V_per_m2": 0.15, "asymmetry": 0.0, "isotope": "43Ca", "quadrupole_coupling_size_MHz": 0.147, "highest_NQR_line_MHz": 0.032}, "Pd1": {"Vzz_1e21_V_per_m2": 3.33, "asymmetry": 0.0, "isotope": "105Pd", "quadrupole_coupling_size_MHz": 53.2, "highest_NQR_line_MHz": 16.0}, "Pd2": {"Vzz_1e21_V_per_m2": -2.77, "asymmetry": 0.0, "isotope": "105Pd", "quadrupole_coupling_size_MHz": 44.3, "highest_NQR_line_MHz": 13.3}, "Zn": {"Vzz_1e21_V_per_m2": 0.42, "asymmetry": 0.0, "isotope": "67Zn", "quadrupole_coupling_size_MHz": 1.24, "highest_NQR_line_MHz": 0.372}, "In": {"Vzz_1e21_V_per_m2": -3.55, "asymmetry": 0.0, "Vzz_axis": "along c (towards a neighbouring Pd)", "isotope": "115In", "quadrupole_coupling_size_MHz": 66.2, "highest_NQR_line_MHz": 11.0}}}, "ground_state": {"method": "r²SCAN", "program": "our DFT code", "energy_above_hull_meV_per_atom": 110, "magnetic_order": "none"}, "notes_on_the_results": {"notes": ["By Löwdin's projections, In's p orbital along the axis of Vzz holds 0.91 electrons, and the two across it 0.86 each on average. These counts move charge from anions to cations, so they compare only between sites with like neighbours, and to about 0.03 electron. In our tests an imbalance of under 0.2 electron followed the gradient poorly.", "The gradient at Pd1 and Pd2 is what is left of large parts that cancel. In our repeats of gradients over 0.3 × 10²¹ V/m² that passed our other checks, our DFT code's and VASP's sizes differed by over a quarter at 3 of 36 sites of Pd and 12 of 55 of Pt.", "At Ca, Pd1, Pd2 and Zn, a coarser mesh of k-points may change the gradient by up to a quarter, or by 0.04 × 10²¹ V/m² where it is small."]}, "run_times": {"this_property": ["Our DFT code, r²SCAN single point with electric field gradients (8 atoms, 2,916 k-points): 12 s on 16 vCPUs (AMD EPYC).", "Our DFT code, r²SCAN single point with electric field gradients (8 atoms, 1,372 k-points): 43 s on 4 vCPUs (Intel Xeon).", "Our DFT code, r²SCAN single point (8 atoms, 864 k-points): 43 s on 4 vCPUs (Intel Xeon).", "Together these used 8.9 vCPU-minutes."]}}